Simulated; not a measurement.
{"formula": "CrSb2", "space_group": "Pnnm", "property": "relaxed structure and ground state", "method": {"name": "r²SCAN+rVV10", "program": "dft", "spin_orbit_shift_from": {"band gap": "r²SCAN+rVV10+SOC", "formation energy": "r²SCAN+rVV10+SOC"}, "in_general": "The crystal is relaxed with density functional theory in a plane-wave PAW code, using r²SCAN+rVV10, with spin. That is r²SCAN, a meta-GGA functional, with the nonlocal rVV10 term for dispersion forces. DFT starts from a learned potential's guess (PET-MAD or PET-OMat) where that lies near the starting structure, and from the starting structure too where the guess goes far. A few collinear magnetic orders are tried wherever a moment survives, and the relaxation keeps the starting symmetry unless such an order lowers it. All this is at 0 K, for perfectly ordered crystals, without zero-point energy, spin–orbit coupling or a Hubbard U.", "caveats": ["In our tests, without rVV10, r²SCAN made most magnetic metals' net moments too large, a few by over half. A weak moment can be several times too large, and even a large one may not be real.", "r²SCAN puts the magnetic metals Cr, Fe and Co too low in energy beside many of their compounds, so one that has been made can seem unstable, most of all where that element is among its competing phases. In our tests, the formation energies of CoSb, Co₂P, Zr₂Co, HfCo₂, FeGe, FeSi and Cr₃Si lay about 0.1 to 0.2 eV per atom above measured ones, but those of Pt's alloys with Cr or Fe (CrPt₃, FePt, FePt₃ and Fe₃Pt) lay about as far below."]}, "notes": ["r²SCAN puts the magnetic metals Cr, Fe and Co too low in energy beside many of their compounds, so one that has been made can seem unstable, most of all where that element is among its competing phases. In our tests, the formation energies of CoSb, Co₂P, Zr₂Co, HfCo₂, FeGe, FeSi and Cr₃Si lay about 0.1 to 0.2 eV per atom above measured ones, but those of Pt's alloys with Cr or Fe (CrPt₃, FePt, FePt₃ and Fe₃Pt) lay about as far below.", "In our tests, without rVV10, r²SCAN made most magnetic metals' net moments too large, a few by over half. A weak moment can be several times too large, and even a large one may not be real."], "values": {"volume_Å3_per_atom": 23.06, "density_g_per_cm3": 7.09, "formation_energy_eV_per_atom": -0.088, "cohesive_energy_eV_per_atom": 3.2, "band_gap_eV": 0.0, "formation_energy_with_spin_orbit_eV_per_atom": -0.087, "band_gap_with_spin_orbit_eV": 0.0, "magnetic_order": "antiferromagnetic", "net_spin_moment_μB_per_formula_unit": 0.0, "largest_atomic_spin_moment_μB": 3.04}, "structure": {"cell": {"a": 6.056, "b": 6.917, "c": 3.303}, "sites": [["Cr", "2a", 0, 0, 0], ["Sb", "4g", 0.1771, 0.3644, 0]], "relaxed_in": "r²SCAN+rVV10", "starting_structure": "a measured one from the Crystallography Open Database", "before_relaxation": {"space_group": "Pnnm", "cell": {"a": 6.027, "b": 6.874, "c": 3.272}, "sites": [["Cr", "2a", 0, 0, 0], ["Sb", "4g", 0.1764, 0.3638, 0]]}}, "measured": ["Measured at an unlisted temperature: a = 6.027 Å, b = 6.874 Å and c = 3.272 Å (Acta Chemica Scandinavica A 33, 469, 1979; COD 9012573). The relaxed volume is 2.1% larger. In the measured cell, the relaxed fractional coordinates put every atom within 0.01 Å of its measured place."], "notes_on_the_results": {"notes": ["Relaxed CrSb₂: space group Pnnm, 6 atoms in the primitive cell, 23.06 Å³ per atom, 7.09 g/cm³", "Neighbours: Cr has 6 Sb (4 at 2.73 and 2 at 2.74 Å) and 2 Cr at 3.30 Å. Sb has 3 Cr (2 at 2.73 and 1 at 2.74 Å) and 1 Sb at 2.85 Å.", "Formation energy: −0.088 eV per atom, from antiferromagnetic bcc Cr (space group Im-3m) and rhombohedral Sb (space group R-3m).", "Magnetism: antiferromagnetic, with no net moment. Spins are opposed in all of the Cr–Cr pairs at 3.30 Å. The spins form alternating (011) layers, 3.0 Å apart. The moments within atomic spheres, whose radii are about 0.4 of each atom's shortest bond and so grow with it, are Cr ±3.04, Sb ±0.06 μB.", "This is the lowest state found from 14 collinear starts. On the structure relaxed from parallel spins, rougher runs with fewer k-points give the states these energies in meV per Cr, by the share of Cr–Cr pairs that are opposed: this order (all at 3.40 Å, none at 6.03 Å and all at 6.92 Å), −63; all at 3.40 Å, none at 6.03 Å and 5/6 at 6.92 Å, −56; all at 3.40 Å, half at 6.03 Å and 2/3 at 6.92 Å, −54; all at 3.40 Å, all at 6.03 Å and 1/3 at 6.92 Å, −53; parallel, 0. With each relaxed and with the full k-points, this state lies 82 meV per Cr below parallel spins. The list leaves out further states, from −51 up.", "This order strains the crystal by up to 0.3% and shifts atoms by up to 0.02 Å, which is averaged out in the structure above.", "Band gap (r²SCAN+rVV10): none, as the valence and conduction bands overlap, by at least 0.34 eV. The density of states at the Fermi level, averaged over about 0.1 eV, is 0.23 per eV per atom.", "Band gap in r²SCAN+rVV10, with spin–orbit coupling: none, as the valence and conduction bands overlap by at least 0.33 eV. Without it there is none, as they overlap by at least 0.34 eV. The two overlaps come from different k-points, so a change in them needn't all be the coupling's. The coupling hardly changes the density of states at the Fermi level.", "Spin moments in μB with the coupling (and without it, on the same k-mesh), given without their signs, and started from the ground state's own along c: Cr 3.05 (3.04). Orbital moments aren't counted.", "In r²SCAN+rVV10 the coupling raises the formation energy by 0.001 eV per atom, to −0.087."]}, "run_times": {"this_calculation": ["r²SCAN+rVV10 single point, 9 runs (6 atoms, spin-polarised): from 21 s (270 k-points, light settings) to 58 s (256 k-points, light settings) on 4 vCPUs, summing to 6.8 min.", "r²SCAN+rVV10 single point, 18 runs (spin-polarised): from 9 s (12 atoms, 108 k-points, light settings) to 2.1 min (24 atoms, 160 k-points) on 16 vCPUs, summing to 9.1 min.", "r²SCAN+rVV10 relaxation, 4 runs (spin-polarised): from 55 s (6 atoms, 270 k-points, 7 steps) to 5.4 min (24 atoms, 81 k-points, 7 steps) on 16 vCPUs, summing to 11 min.", "r²SCAN+rVV10 single point with band energies, 3 runs (12 atoms, 320 k-points, spin-polarised): from 33 s (bands at 28 k-points) to 75 s (bands at 260 k-points) on 16 vCPUs (Intel Xeon), summing to 2.6 min.", "r²SCAN+rVV10 single point with density of states (12 atoms, 80 k-points, 640-point k-mesh for the density of states, spin-polarised): 16 s on 16 vCPUs (AMD EPYC).", "r²SCAN+rVV10+SOC single point with density of states (12 atoms, 80 k-points, 640-point k-mesh for the density of states): 8.9 min on 16 vCPUs (Intel Xeon).", "r²SCAN+rVV10+SOC single point with band energies (12 atoms, 80 k-points, bands at 15 k-points): 94 s on 16 vCPUs (AMD EPYC).", "Together these used 9.4 vCPU-hours."]}}